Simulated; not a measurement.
{"formula": "TaW5Mo6", "space_group": "Immm", "property": "relaxed structure and formation energy", "method": {"name": "r²SCAN", "program": "dft", "known_error": "On alloys and other crystals with few anions or none in our tests, it missed measured formation enthalpies by 0.05 eV per atom and volumes by 1.5% on average. Its competing phases and elements may have used any of our builds. Put on one zero, their energies agreed within 0.13 meV per atom in nine of ten, but about one magnetic run in fifty ended in another state."}, "notes": ["A learned potential took the relaxation's first steps, and DFT finished it. No distortion of lower symmetry was looked for, except any that an order of spins or orbitals brings, so the crystal may be unstable against one.", "The values with spin–orbit coupling rest on a further run, with no atom moved. All the others leave it out.", "The hull is built from a list of measured and predicted phases of these elements, in the same method. Most of those were relaxed by a learned potential and then loosely by DFT, which in a few left the potential's cell as it was.", "In our tests the cohesive energies of 22 transition metals missed by 0.4 eV per atom on average, and a compound carries its elements' errors in proportion.", "The states at the Fermi level are averaged over about 0.1 eV.", "A label such as W1 counts that element's sites, in the structure's order.", "The formation energy is relative to bcc Ta, bcc W and bcc Mo.", "Our list of phases has no other structure of this formula, so none was compared."], "structure": {"cell": {"a": 4.482, "b": 6.334, "c": 13.441}, "sites": [["Ta", "2a", 0, 0, 0], ["W", "2d", 0.5, 0, 0.5], ["W", "4i", 0, 0, 0.3334], ["W", "4j", 0.5, 0, 0.1672], ["Mo", "4h", 0, 0.2476, 0.5], ["Mo", "8l", 0, 0.2511, 0.1678]], "relaxed_in": "r²SCAN", "before_relaxation": {"source": "a calculated one from the Alexandria database", "space_group": "Immm", "cell": {"a": 4.5, "b": 6.373, "c": 13.494}, "sites": [["Ta", "2a", 0, 0, 0], ["W", "2d", 0.5, 0, 0.5], ["W", "4i", 0, 0, 0.3335], ["W", "4j", 0.5, 0, 0.1673], ["Mo", "4h", 0, 0.2479, 0.5], ["Mo", "8l", 0, 0.251, 0.1677]]}}, "values": {"formation_energy_eV_per_atom": -0.059, "energy_above_hull_meV_per_atom": 0, "cohesive_energy_eV_per_atom": 6.86, "band_gap_eV": 0.0, "states_at_fermi_level_per_eV_per_atom": 0.43, "unenhanced_sommerfeld_coefficient_mJ_per_K2_per_mol_of_atoms": 1.02, "density_g_per_cm3": 14.59, "volume_Å3_per_atom": 15.9, "magnetic_order": "none", "formation_energy_with_spin_orbit_eV_per_atom": -0.055, "band_gap_with_spin_orbit_eV": 0.0, "states_at_fermi_level_with_spin_orbit_per_eV_per_atom": 0.42, "dimensions_of_bonding": 3, "is_polar": false, "nearest_neighbours_Å": {"W–Mo": 2.72, "Ta–Mo": 2.75}, "neighbours": {"Ta": "8 Mo (4 at 2.75 and 4 at 2.76 Å) and 6 W at 3.17 Å", "W1": "8 Mo (4 at 2.74 and 4 at 2.75 Å), 2 Ta at 3.17 Å and 4 W at 3.17 Å", "W2": "8 Mo (2 at 2.73 and 6 at 2.74 Å) and 6 W (2 at 3.16 and 4 at 3.17 Å)", "W3": "8 Mo (2 at 2.72, 4 at 2.75 and 2 at 2.76 Å), 4 W (2 at 3.16 and 2 at 3.17 Å) and 2 Ta at 3.17 Å", "Mo1": "6 W (2 at 2.73, 2 at 2.74 and 2 at 2.76 Å), 2 Ta at 2.75 Å and 6 Mo (1 at 3.14, 4 at 3.18 and 1 at 3.20 Å)", "Mo2": "7 W (1 at 2.72, 3 at 2.74 and 3 at 2.75 Å), 1 Ta at 2.76 Å and 6 Mo (3 at 3.15 and 3 at 3.18 Å)"}, "lowest_mixture_of_other_formulas": [{"formula": "TaW3Mo4", "space_group": "Pmmm", "share_of_atoms": 0.667, "formation_energy_eV_per_atom": -0.078, "structure_is_from": "Alexandria"}, {"formula": "WMo", "space_group": "Pm-3m", "share_of_atoms": 0.333, "formation_energy_eV_per_atom": -0.008, "structure_is_from": "OQMD"}], "energy_above_that_mixture_meV_per_atom": -4}, "notes_on_the_results": {"notes": ["The relaxed crystal is itself among the listed phases, one from Alexandria.", "No lower state came from starting with parallel spins."]}, "run_times": {"relaxation_and_ground_state": ["The learned potential PET-MAD, first guess at the structure, which DFT may not use (12 atoms): 12 s on 4 vCPUs (AMD EPYC).", "r²SCAN single point, 4 runs (12 atoms): from 15 s (200 k-points, light settings) to 27 s (200 k-points, spin-polarised, light settings) on 4 vCPUs (AMD EPYC), summing to 81 s.", "r²SCAN single point (12 atoms, 480 k-points): 12 s on 16 vCPUs (AMD EPYC).", "r²SCAN relaxation, 2 runs (12 atoms): 11 s (192 k-points, 5 steps) and 16 s (480 k-points, 4 steps) on 16 vCPUs.", "r²SCAN single point with band energies (12 atoms, 240 k-points, bands at 220 k-points): 16 s on 16 vCPUs (AMD EPYC).", "r²SCAN single point with density of states (12 atoms, 135 k-points, 1,080-point k-mesh for the density of states): 14 s on 16 vCPUs (AMD EPYC).", "r²SCAN+SOC single point with density of states (12 atoms, 135 k-points, 1,080-point k-mesh for the density of states): 39 s on 16 vCPUs (AMD EPYC).", "Together these used 35 vCPU-minutes."]}}